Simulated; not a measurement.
{"formula": "K2NpHfO6", "space_group": "Fm-3m", "property": "Mössbauer parameters", "of": {"nucleus": "237Np"}, "method": {"name": "r²SCAN", "program": "dft", "known_error": "In our tests its isomer shifts missed 6 measured ones by 6 mm/s on average, of a range of 92."}, "notes": ["The parameters are for atoms at rest. They are calculated with harder PAW data than usual. Velocities are for the γ ray of 59.54 keV. They are calculated without the U, on the structure and in the magnetic order that r²SCAN+U gave.", "The isomer shift is against NpAl₂, from the density at the nucleus by a straight line that is fitted to the measured shifts of 6 sites. So few sites, of which only one is in a metal, make the known error itself unsure. The one of Np(VI) was missed by 16 mm/s when it was left out of the fit.", "The line was fitted to shifts from −57 to +35 mm/s, so one outside that range may be further off.", "The remaining notes are on the crystal's structure and ground state.", "The ground state's moments on neptunium are the spins alone, without the orbital moments that spin–orbit coupling brings. The real moments on neptunium, and their order, may be quite different, or they may vanish.", "With spin–orbit coupling a gap in r²SCAN+U is usually too narrow, so it needn't be nearer the real one than the gap without.", "r²SCAN+U can choose the wrong magnetic order, or give one to a crystal that really has none."], "caution": "The crystal's structure or ground state is in some doubt; see the notes after the results.", "values": {"sites": {"Np": {"isomer_shift_mm_per_s": -63, "quadrupole_coupling_mm_per_s": 0}}}, "structure": {"cell": {"a": 8.31}, "sites": [["K", "8c", 0.25, 0.25, 0.25], ["Np", "4a", 0, 0, 0], ["Hf", "4b", 0.5, 0.5, 0.5], ["O", "24e", 0.2492, 0, 0]], "relaxed_in": "r²SCAN+U (U = 1 eV on Np)", "starting_structure": "a calculated one from the Alexandria database"}, "ground_state": {"method": "r²SCAN+U", "program": "dft", "energy_above_hull_meV_per_atom": 7, "magnetic_order": "antiferromagnetic"}, "notes_on_the_results": {"notes": ["No hyperfine field is given, since at Np it usually comes mostly from the 5f electrons' orbital moment, which needs spin–orbit coupling.", "The remaining notes are on the crystal's structure and ground state.", "The electrons with a U may settle in several states, and this is the lowest that a search found in this cell."]}, "run_times": {"this_property": ["r²SCAN single point (20 atoms, 32 k-points, spin-polarised): 59 s on 4 vCPUs (Intel Xeon).", "r²SCAN single point (20 atoms, 196 k-points, spin-polarised): 31 s on 16 vCPUs (Intel Xeon).", "r²SCAN single point with electric field gradients (20 atoms, 196 k-points, spin-polarised, 800 eV cutoff): 78 s on 16 vCPUs (Intel Xeon).", "Together these used 33 vCPU-minutes."]}}